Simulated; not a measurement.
{"formula": "Cu2P", "space_group": "Fm-3m", "property": "plasma frequency and Fermi velocity", "method": {"name": "r²SCAN", "program": "The DFT code and BoltzTraP2 26.3.1", "known_error": "In our tests on 28 metals, its plasma frequencies missed the measured ones by 13% in the median and were mostly too high, most of all in the magnets Fe and FeSn, at 1.7 and 2.6 times the measured."}, "notes": ["BoltzTraP2 interpolated the bands from 165 irreducible k-points. The sums over the Fermi surface are at 300 K, without spin–orbit coupling. The plasma frequency is Drude's, unscreened. All electrons are taken to have one mean free path λ, which isn't calculated. Correlations that make electrons heavier are left out."], "structure": {"cell": {"a": 5.446}, "sites": [["Cu", "8c", 0.25, 0.25, 0.25], ["P", "4a", 0, 0, 0]], "relaxed_in": "r²SCAN", "starting_structure": "a calculated one from the Alexandria database"}, "values": {"plasma_frequency_eV": 7.04, "rms_fermi_velocity_1e5_m_per_s": 8.19, "resistivity_times_mean_free_path_1e-16_ohm_m2": 8.23}, "ground_state": {"method": "r²SCAN", "program": "dft", "energy_above_hull_meV_per_atom": 0, "magnetic_order": "none"}, "notes_on_the_results": {"notes": ["On their own k-mesh, these sums have 0.38 states per eV and atom at the Fermi level."]}, "run_times": {"this_property": ["r²SCAN single point with band energies, 3 runs (3 atoms, 10×10×10 k-mesh): from 5 s (bands at 165 k-points) to 8 s (bands at 320 k-points) on 4 vCPUs (AMD EPYC), summing to 19 s.", "BoltzTraP2, band interpolation and Boltzmann transport, 2 runs (3 atoms, 3 bands): 6 s (72 irreducible k-points) and 6 s (165 irreducible k-points) on 4 vCPUs (AMD EPYC).", "Together these used 2.1 vCPU-minutes."]}}